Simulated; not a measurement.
{"formula": "Ba3InRh2O9", "space_group": "P6_3/mmc", "property": "relaxed structure and formation energy", "method": {"name": "r²SCAN", "program": "dft", "known_error": "On oxides and halides in our tests, it missed measured formation enthalpies by 0.07 eV per atom and volumes by 1% on average. Its competing phases and elements may have used any of our builds. Put on one zero, their energies agreed within 0.13 meV per atom in nine of ten, but about one magnetic run in fifty ended in another state."}, "notes": ["A learned potential took the relaxation's first steps, and DFT finished it. No distortion of lower symmetry was looked for, except any that an order of spins or orbitals brings, so the crystal may be unstable against one.", "The hull is built from a list of measured and predicted phases of these elements, in the same method. Most of those were relaxed by a learned potential and then loosely by DFT, which in a few left the potential's cell as it was.", "In our tests the cohesive energies of 22 transition metals missed by 0.4 eV per atom on average, and a compound carries its elements' errors in proportion.", "A label such as Ba1 counts that element's sites, in the structure's order.", "The formation energy is relative to bcc Ba, tetragonal In, fcc Rh and O₂ molecules.", "Our list of phases has no other structure of this formula, so none was compared.", "Its gap is called direct or indirect in the zone of the magnetic cell, which is twice as large as the crystal's primitive cell and folds its bands.", "The calculation leaves out spin–orbit coupling, which is strong on Rh, and can change or remove the moments, and with them the order and any gap.", "r²SCAN can choose the wrong magnetic order, or give one to a crystal that really has none."], "caution": "Some of these results are doubtful; see the notes after them.", "values": {"formation_energy_eV_per_atom": -1.985, "energy_above_hull_meV_per_atom": 0, "cohesive_energy_eV_per_atom": 4.98, "band_gap_eV": 0.17, "gap_is_direct": false, "least_direct_gap_eV": 0.19, "density_g_per_cm3": 6.88, "volume_Å3_per_atom": 14.11, "magnetic_order": "antiferromagnetic", "kind_of_order_is_decided_in_this_method": true, "net_moment_μB_per_formula_unit": 0.0, "dimensions_of_bonding": 3, "is_polar": false, "nearest_neighbours_Å": {"Rh–O": 1.96, "In–O": 2.12, "Ba–O": 2.91}, "neighbours": {"Ba1": "12 O (6 at 2.91 and 6 at 2.95 Å) [BaO₁₂ anticuboctahedron]", "Ba2": "12 O (6 at 2.91, 3 at 2.96 and 3 at 2.98 Å) [BaO₁₂ cuboctahedron]", "In": "6 O at 2.12 Å [InO₆ octahedron]", "Rh": "6 O (3 at 1.96 and 3 at 2.00 Å) [RhO₆ octahedron, angles 83 to 93°]", "O1": "2 Rh at 2.00 Å (81° apart) and 4 Ba (2 at 2.91 and 2 at 2.98 Å)", "O2": "1 Rh at 1.96 Å, 1 In at 2.12 Å (Rh–O–In 179°) and 4 Ba (2 at 2.91, 1 at 2.95 and 1 at 2.96 Å)"}, "shortest_distances_of_other_pairs_Å": {"Rh–Rh": 2.59, "Ba–Rh": 3.52, "Ba–In": 3.59}, "lowest_mixture_of_other_formulas": [{"formula": "Ba6Rh5O16", "space_group": "Cmce", "share_of_atoms": 0.72, "formation_energy_eV_per_atom": -1.955, "structure_is_by_analogy": true}, {"formula": "In2O3", "space_group": "Ia-3", "share_of_atoms": 0.133, "formation_energy_eV_per_atom": -1.851, "structure_is_from": "the Materials Project"}, {"formula": "BaO2", "space_group": "I4/mmm", "share_of_atoms": 0.1, "formation_energy_eV_per_atom": -2.087, "structure_is_from": "the Materials Project"}, {"formula": "BaIn2O4", "space_group": "P2_1/m", "share_of_atoms": 0.047, "formation_energy_eV_per_atom": -2.17, "structure_is_from": "OQMD"}], "energy_above_that_mixture_meV_per_atom": -20}, "structure": {"cell": {"a": 5.82, "c": 14.424}, "sites": [["Ba", "2b", 0, 0, 0.25], ["Ba", "4f", "1/3", "2/3", 0.0871], ["In", "2a", 0, 0, 0], ["Rh", "4f", "1/3", "2/3", 0.6604], ["O", "6h", 0.5156, 0.0312, 0.25], ["O", "12k", 0.1723, 0.3446, 0.5847]], "relaxed_in": "r²SCAN", "before_relaxation": {"source": "a guess, made by putting other elements into another crystal's structure, and relaxing or resizing it with learned potentials", "space_group": "P6_3/mmc", "cell": {"a": 5.815, "c": 14.343}, "sites": [["Ba", "2b", 0, 0, 0.25], ["Ba", "4f", "1/3", "2/3", 0.0887], ["In", "2a", 0, 0, 0], ["Rh", "4f", "1/3", "2/3", 0.6617], ["O", "6h", 0.513, 0.026, 0.25], ["O", "12k", 0.1723, 0.3446, 0.5851]]}}, "notes_on_the_results": {"notes": ["In a separate calculation of its elastic constants at 0 K, a strain lowered the structure's energy, so it came out mechanically unstable. These values are for it undistorted.", "Through its 12 O, Ba1 shares faces with 6 Ba, 2 In and 6 Rh, and corners with 12 Ba. Through its 12 O, Ba2 shares faces with 7 Ba, 3 In and 4 Rh, and corners with 9 Ba and 3 Rh. Through its 6 O, In shares faces with 8 Ba, and corners with 6 Rh. Through its 6 O, Rh shares faces with 7 Ba and 1 Rh, and corners with 3 Ba and 3 In.", "The relaxed crystal is itself among the listed phases, one built by analogy with a form of Ba₃InIr₂O₉.", "Without a U, the gap in r²SCAN of a compound with moments on an open d shell can be several times too narrow."]}, "run_times": {"relaxation_and_ground_state": ["The learned potential PET-MAD, first guess at the structure, which DFT may not use (30 atoms): 11 s on 4 vCPUs (Intel Xeon).", "r²SCAN single point, 2 runs (30 atoms): 30 s (108 k-points, light settings) and 35 s (32 k-points, spin-polarised) on 4 vCPUs (Intel Xeon).", "r²SCAN single point, 14 runs (spin-polarised): from 14 s (30 atoms, 108 k-points, light settings) to 1.7 min (60 atoms, 200 k-points) on 16 vCPUs, summing to 8.1 min.", "r²SCAN relaxation, 3 runs (spin-polarised): from 45 s (30 atoms, 147 k-points, 7 steps) to 50 s (60 atoms, 30 k-points, 4 steps) on 16 vCPUs, summing to 2.3 min.", "r²SCAN single point, 3 runs (spin-polarised, light settings): from 56 s (30 atoms, 108 k-points) to 41 min (120 atoms, 48 k-points) on 16 vCPUs, summing to 46 min.", "r²SCAN single point with band energies, 3 runs (60 atoms, 200 k-points, spin-polarised): from 1.9 min (bands at 10 k-points) to 4.8 min (bands at 55 k-points) on 16 vCPUs, summing to 9.7 min.", "Together these used 18 vCPU-hours."]}}